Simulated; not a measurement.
{"formula": "TlInNpBr6", "space_group": "P4_2nm", "property": "a calculation that gave no result", "of": {"calculation": "relaxation and ground state"}, "method": {"name": "r²SCAN+rVV10", "program": "dft"}, "structure": {"left_out_as_possibly_compressed": true, "relaxed_in": null, "starting_structure": "a calculated one from the Alexandria database"}, "notes_on_the_results": {"notes": ["The electrons settled in another state when the bands were calculated."]}, "run_times": {"relaxation_and_ground_state": ["The learned potential PET-OMat, first guess at the structure, which DFT may not use (18 atoms): 8 s on 4 vCPUs (AMD EPYC).", "r²SCAN+rVV10 single point (18 atoms, 18 k-points, spin-polarised): 3.2 min on 4 vCPUs (Intel Xeon).", "r²SCAN+rVV10 single point, 13 runs (spin-polarised): from 63 s (18 atoms, 75 k-points, light settings) to 10 min (36 atoms, 32 k-points, light settings) on 16 vCPUs, summing to 60 min.", "r²SCAN+rVV10 relaxation, 13 runs (spin-polarised): from 3.8 min (36 atoms, 36 k-points, 2 steps) to 60 min (36 atoms, 72 k-points, 18 steps) on 16 vCPUs, summing to 3.2 h.", "r²SCAN+rVV10 relaxation (36 atoms, 32 k-points, spin-polarised, 2 steps): 7.0 min on 32 vCPUs (Intel Xeon).", "r²SCAN+rVV10 single point with band energies, 4 runs (36 atoms, 72 k-points, bands at 43 k-points, spin-polarised): 8.3 to 22 min each on 16 vCPUs, summing to 69 min.", "r²SCAN+rVV10 single point with band energies (36 atoms, 72 k-points, bands at 43 k-points, spin-polarised): 33 min on 32 vCPUs (Intel Xeon).", "Together these used 107 vCPU-hours."]}}